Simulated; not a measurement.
{"formula": "Hf6Pt7Al16", "space_group": "Fm-3m", "property": "thermal expansion", "method": {"name": "the quasi-harmonic approximation to first order (Grüneisen's relation), by finite displacements in r²SCAN", "program": "The DFT code for the forces and stresses, with our own scripts for the phonons and their sums", "known_error": "In our test of r²SCAN on 24 metals, mostly elements, the mean coefficient near 300 K was typically 10% from the measured one, and nine in ten were within 27%."}, "notes": ["The phonons are frozen waves at one special wavevector, in a supercell of 58 atoms, with the crystal pulled and pushed by up to 0.8%.", "The modes and the stiffness are kept as at 0 K, so above 300 K a real crystal's coefficient usually rises further than these do.", "The full quasi-harmonic approximation, which lets the crystal soften as it swells and here, as a simplification, takes each frequency as a straight line in the strain, is no surer than the first order.", "In our test, a finer set of wavevectors typically moved the Grüneisen parameter of a group of modes by under 0.1, but by up to 0.4, and its mean frequency by up to 6%.", "The listed modes are at the volume of 0 K, and their Grüneisen parameters are for pressure from all sides. A single mode's is less sure than a group's, above all at a low frequency.", "Left out are defects, melting and other changes of phase, and any anharmonicity beyond the modes' shift with strain.", "A mean coefficient is over the directions, and at one temperature unless a range is named. The bulk moduli are Reuss's bound. Those at 0 and 300 K are the static lattice's at those temperatures' volumes, so they have only the softening that comes from swelling. The modes are grouped by frequency, and their Grüneisen parameters are weighted by heat capacity. Those, the thermal pressures and any compliances are at the volume of 0 K with zero-point motion, and the mean coefficient is the thermal pressure over three times the modulus there.", "The values leave out spin–orbit coupling."], "values": {"mean_linear_expansion_at_300_K_1e-6_per_K": 8.9, "mean_linear_expansion_by_temperature_1e-6_per_K": {"100 K": 5.3, "200 K": 7.9, "300 K": 8.9, "400 K": 9.2, "500 K": 9.4, "700 K": 9.6, "1000 K": 9.7, "1300 K": 9.7}, "mean_linear_expansion_from_300_to_1000_K_1e-6_per_K": 9.5, "fully_quasi_harmonic_expansion_at_300_K_1e-6_per_K": 9.3, "mean_gruneisen_parameter_at_300_K": 1.79, "mean_frequency_by_half_of_the_modes_cm-1": {"lower": 115, "upper": 313}, "gruneisen_parameter_by_half_of_the_modes": {"lower": 1.9, "upper": 1.7}, "part_of_mean_expansion_by_half_of_the_modes_1e-6_per_K": {"lower": 5.0, "upper": 3.9}, "thermal_pressure_at_300_K_MPa_per_K": 4.2, "zero_point_swelling_percent_of_volume": 0.44, "volume_at_300_K_Å3_per_atom": 16.22, "density_at_300_K_g_per_cm3": 10.13, "static_bulk_modulus_GPa": 160, "bulk_modulus_at_0_K_GPa": 157, "bulk_modulus_at_300_K_GPa": 154, "heat_capacity_at_constant_pressure_at_300_K_J_per_K_mol_atoms": 23.0, "specific_heat_at_300_K_J_per_g_K": 0.232, "electrons_part_of_heat_capacity_J_per_K_mol_atoms": 0.2, "calculated_wavevectors": [{"at": "X", "modes_as_cm-1_and_gruneisen_parameter": [[52, 0.5], [64, 2.5], [64, 2.5], [70, 1.2], [74, 2.1], [74, 2.1], [74, 1.8], [74, 1.8], [81, 2.5], [84, 2.2], [89, 2.6], [93, 2.2], [96, 2.1], [96, 2.1], [102, 1.9], [103, 1.8], [103, 2.1], [103, 2.1], [103, 2.5], [109, 1.4], [110, 1.3], [110, 1.3], [114, 2.1], [114, 2.1], [114, 1.7], [116, 1.3], [116, 1.3], [116, 2.1], [116, 2.1], [118, 1.9], [127, 2.1], [131, 1.8], [135, 1.4], [136, 1.4], [136, 1.4], [137, 1.7], [137, 1.7], [139, 1.7], [141, 2.1], [200, 2.27], [212, 2.23], [212, 2.23], [212, 2.1], [214, 2.01], [225, 2.13], [226, 2.2], [226, 2.2], [236, 1.96], [238, 2.06], [238, 2.06], [254, 1.76], [254, 1.99], [259, 1.54], [259, 1.54], [261, 1.8], [261, 2.1], [262, 1.74], [266, 1.07], [269, 1.32], [273, 1.13], [273, 1.13], [285, 1.91], [285, 1.91], [286, 1.4], [286, 1.4], [289, 1.73], [297, 2.0], [297, 2.0], [325, 1.78], [334, 1.81], [342, 1.89], [362, 1.63], [365, 1.66], [365, 1.66], [366, 1.64], [366, 1.64], [366, 1.68], [386, 1.73], [391, 1.66], [391, 1.72], [397, 1.71], [397, 1.71], [400, 1.6], [407, 1.63], [407, 1.63], [413, 1.52], [414, 1.66]]}]}, "structure": {"cell": {"a": 12.305}, "sites": [["Hf", "24e", 0.3182, 0, 0], ["Pt", "4a", 0, 0, 0], ["Pt", "24d", 0, 0.25, 0.25], ["Al", "32f", 0.1201, 0.1201, 0.1201], ["Al", "32f", 0.3348, 0.3348, 0.3348]], "relaxed_in": "r²SCAN", "starting_structure": "a calculated one from the Materials Project"}, "ground_state": {"method": "r²SCAN", "program": "dft", "energy_above_hull_meV_per_atom": 0, "magnetic_order": "none"}, "notes_on_the_results": {"notes": ["The wavevectors were chosen by the learned potentials PET-OMAD and PET-MAD, which give 10.1 and 11.0 × 10⁻⁶/K for the mean coefficient at 300 K, on structures that the potentials relaxed and DFT didn't. In our tests on smaller cells such a set typically missed a denser one's mean coefficient by 1%, and one time in ten by 4%.", "No mode at these wavevectors has a negative Grüneisen parameter.", "In DFT the crystal has no imaginary mode at the wavevectors that were calculated for these numbers, near the volume that zero-point motion gives it. The electrons are smeared by 0.25 eV, which can hide an instability that comes from states near the Fermi level. The crystal is stable throughout the zone in the learned potentials PET-OMAD, PET-MAD and PET-OMat, on structures that the potentials relaxed and DFT didn't.", "A separate calculation of its harmonic spectrum, by frozen waves, found no imaginary mode at its own wavevectors."]}, "run_times": {"this_property": ["The learned potential PET-OMAD, relaxation, and quasi-harmonic phonons in supercells (29-atom unit cell): 5.0 min on 4 vCPUs (AMD EPYC).", "The learned potential PET-MAD, relaxation, and quasi-harmonic phonons in supercells (29-atom unit cell): 6.1 min on 4 vCPUs (AMD EPYC).", "The learned potential PET-OMat, relaxation, and quasi-harmonic phonons in supercells (29-atom unit cell): 4.9 min on 4 vCPUs (AMD EPYC).", "r²SCAN single point, 12 runs (29 atoms, 5×5×5 k-mesh): 46 to 65 s each on 4 vCPUs (Intel Xeon), summing to 11 min.", "r²SCAN single point, 16 runs (58 atoms, 36 k-points): 40 s to 2.9 min each on 16 vCPUs, summing to 29 min.", "Together these used 9.6 vCPU-hours."]}}